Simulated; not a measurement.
{"material": "amorphous SiO₂/largely crystalline HfO₂ with an oxide layer of 50% Al and 50% Dy", "family": "dipole layers between amorphous silica and largely crystalline hafnia", "design": {"dopant": "Al", "codopant": "Dy", "share": 50}, "added_cations_1e14_per_cm2": {"Al": 3.63, "Dy": 3.63}, "method": "Learned potentials made this structure. NEP89 quenched the two films, and PET-MAD relaxed them, and then, with every mass set to 25 u, melted the middle of the stack at 5000 K, held it at 3200 K for 4.5 ps, cooled it to 1400 K in 9 ps and then to 100 K, and relaxed it. r²SCAN in our DFT code at 500 eV (PAW, Γ point, dipole correction) then relaxed it for up to 12 steps, towards 0.12 eV/Å. Atoms tagged 0 stayed where the potentials put them, and those tagged 2 moved as one body. The undoped stacks' and crystalline oxides' values were calculated beforehand in our DFT code, with the same PAW files. A threshold shift is the vacuum step of a blank, which is the same stack with a layer of HfO₂, less this stack's. The learned potential is poor for open 4f shells, so it melted Y in place of Dy, and only the DFT relaxation tells the two apart. There Dy is trivalent, with its 4f electrons held in the core, so their levels are left out of the gap.", "check_against_measurements": "This method missed its check: for six elements, differences between mean shifts were 0.32 V off, where 0.25 was allowed and predicting no change gives 0.44. That supports a large change's direction, and not its size. The other quantities are unchecked. Measured with Al alone, in other stacks: +40 mV for each 10¹⁴/cm² (Suarez-Segovia et al., IEEE Electron Device Letters), and +0.12 V for 0.56 nm of its oxide (Zheng et al., IEEE Transactions on Electron Devices, 2022). Measured with Dy alone, in other stacks: about −0.25 V from a 1 nm cap, of which an unknown share reached the interface (Van Elshocht et al., Journal of Vacuum Science and Technology B 27, 209, 2009).", "limits": "There is no silicon channel, gate metal or fixed charge, and the layer was put at the interface by hand. The potentials have no explicit long-range electrostatics. PET-MAD's energies favour large dipoles more than r²SCAN's do, so it probably exaggerates differences between layers. The slab's free faces can set its gap. The melt's height is fixed by an assumed volume for each oxide, which the added thickness mostly repeats.", "note": "This is one small glass. Its step scatters from glass to glass by 0.6 to 1.2 V, depending on the layer, so only the mean of many is a prediction. A state's shares are as our DFT code divides it among the atoms, and another division would give other shares.", "caution": "Some of these results are doubtful; see the notes after them.", "zero_of_the_shifts": "The blank only adds HfO₂ to HfO₂, which should shift nothing, yet its vacuum step lies 0.26 ± 0.05 V from that of the stack with no layer, for an unknown cause. So the zero of these shifts is unsure by about that much, and those from the blank were mostly more negative than the measured ones. This layer's mean shift is negative from the blank and positive from the stack with no layer, so the calculation doesn't show which way it moves a threshold.", "threshold_shift_of_all_cells_V": {"mean": -0.203, "standard_error": 0.077, "cells": 127, "mean_from_the_stack_with_no_layer": 0.067}, "r2SCAN": {"vacuum_step_hafnia_less_silica_eV": -1.541, "slab_gap_eV": 4.149, "highest_filled_state_shares": {"O": 0.95, "Si": 0.0, "Hf": 0.04, "Dy": 0.0, "Al": 0.0}, "lowest_empty_state_shares": {"O": 0.4, "Si": 0.0, "Hf": 0.58, "Dy": 0.01, "Al": 0.0}, "threshold_shift_V": -0.149, "largest_force_left_eV_per_angstrom": 0.095, "dopants": {"Al": {"effective_coordination_number": 4.13, "oxygen_bond_angstrom": 1.779, "share_of_its_oxygens_on_Si": 0.35, "share_of_its_oxygens_on_Hf": 0.59}, "Dy": {"effective_coordination_number": 5.59, "oxygen_bond_angstrom": 2.284, "share_of_its_oxygens_on_Si": 0.33, "share_of_its_oxygens_on_Hf": 0.71}}, "Si_O_Si_bridges": 43, "oxygens_on_one_Si": 10, "O_O_bonds": 0}, "structure_from_the_learned_potentials": {"cell_angstrom": [10.5, 10.5, 29.0], "elements": "O O O O O O O O O Si O O Si Si O Si Si Si O O O O O O O Si O O O O O Si O O O O O O O O O O Si Si Si O Si O O O Si O O O Si Si O O Si Si Si O Si O Si Si O O Si O Si Si O Hf O O O O O O O Hf Hf O O O Hf Hf O Hf O O O Hf Hf O Hf O O O Hf O O O O O O Hf O O O O Hf O O Hf O Hf Hf O O O O Hf O Hf O O O O O Hf O Hf Hf O Hf Hf O Hf O Hf O O Dy O O Dy O O Dy Al O O O Dy O Al O O Al Al O O", "tags": "10010001001010111010110111011000110111100011001000000010111011111011000022212112122111212112221111111212121121222111112212211211122222122122212211111111111111111111", "positions_angstrom": [[0.601, 2.416, 12.544], [7.977, 2.748, 6.988], [0.426, 9.484, 7.57], [3.979, 5.221, 15.699], [2.584, 2.646, 5.86], [4.185, 0.449, 6.321], [9.515, 9.741, 5.383], [1.315, 5.882, 9.746], [2.039, 4.202, 7.887], [7.746, 1.691, 8.183], [0.171, 10.055, 12.166], [6.371, 1.012, 7.726], [2.214, 1.831, 9.585], [0.568, 9.525, 5.944], [8.824, 3.006, 11.426], [5.435, 5.529, 9.662], [10.497, 6.07, 10.677], [9.56, 9.828, 8.358], [6.174, 9.466, 10.763], [1.297, 8.131, 5.446], [8.936, 6.125, 10.095], [3.644, 2.628, 9.94], [8.597, 4.931, 5.746], [7.74, 0.723, 11.926], [7.383, 2.156, 9.631], [10.452, 3.186, 11.325], [0.085, 3.268, 6.358], [8.354, 8.736, 12.117], [6.03, 7.054, 9.696], [8.351, 9.051, 7.602], [9.152, 0.88, 8.188], [5.559, 10.349, 6.979], [3.531, 3.146, 12.478], [0.079, 7.478, 11.483], [2.138, 6.81, 7.622], [0.831, 2.7, 9.972], [9.635, 9.367, 9.88], [5.948, 2.513, 11.671], [0.101, 4.778, 11.635], [9.245, 4.48, 8.33], [2.243, 1.184, 8.013], [7.773, 6.522, 7.697], [7.091, 9.754, 12.08], [3.431, 7.828, 11.945], [9.147, 3.828, 6.822], [1.614, 5.299, 5.563], [4.516, 3.225, 11.247], [8.038, 7.598, 5.361], [1.598, 0.23, 5.611], [6.657, 4.666, 8.957], [1.607, 3.85, 6.368], [4.051, 5.562, 8.88], [10.165, 6.702, 6.726], [6.602, 9.758, 5.84], [7.47, 2.143, 11.213], [1.216, 6.734, 6.287], [2.532, 9.103, 12.341], [4.555, 7.743, 13.139], [5.334, 8.555, 9.689], [2.69, 1.112, 6.443], [9.007, 9.291, 16.771], [2.643, 6.459, 12.16], [1.744, 10.467, 12.114], [3.921, 8.202, 10.419], [9.813, 8.899, 11.419], [8.066, 5.465, 8.878], [5.041, 4.765, 11.023], [2.272, 0.81, 13.453], [8.619, 6.443, 6.325], [5.19, 9.317, 8.211], [2.451, 5.576, 8.635], [8.099, 9.102, 5.99], [5.62, 3.873, 21.822], [4.15, 7.374, 23.209], [2.854, 2.127, 23.584], [4.727, 3.695, 17.771], [5.296, 9.124, 23.635], [7.163, 5.536, 20.061], [9.529, 5.71, 19.226], [8.149, 3.875, 21.632], [0.674, 6.071, 16.011], [6.736, 5.624, 22.113], [1.486, 2.127, 22.109], [2.057, 3.974, 17.865], [2.355, 8.207, 15.173], [1.87, 9.039, 20.081], [1.487, 9.126, 22.107], [0.646, 5.492, 17.997], [0.048, 2.124, 23.636], [3.115, 0.376, 19.601], [7.022, 5.039, 15.732], [2.855, 9.128, 23.582], [2.853, 5.63, 23.583], [4.15, 0.374, 23.212], [8.434, 3.92, 19.559], [1.806, 2.133, 19.932], [3.328, 3.923, 19.502], [4.798, 9.674, 15.795], [1.419, 7.54, 17.971], [6.388, 0.741, 17.85], [5.665, 8.835, 17.588], [2.9, 7.376, 21.625], [4.291, 9.326, 19.101], [5.295, 5.623, 23.635], [9.404, 2.091, 19.536], [8.104, 5.626, 23.589], [6.912, 2.158, 20.022], [3.272, 3.298, 16.125], [0.37, 3.876, 21.823], [6.969, 9.154, 19.746], [0.371, 7.376, 21.822], [0.048, 9.125, 23.635], [9.401, 7.375, 23.215], [9.904, 3.886, 17.487], [1.759, 0.059, 18.081], [5.527, 5.834, 16.799], [9.488, 9.273, 20.061], [0.382, 9.173, 18.733], [4.149, 3.873, 23.213], [8.15, 0.375, 21.63], [7.296, 3.434, 17.938], [8.106, 2.127, 23.59], [8.151, 7.374, 21.631], [8.297, 3.732, 16.24], [1.754, 5.655, 19.811], [6.737, 2.126, 22.115], [4.273, 5.641, 19.674], [4.316, 1.986, 19.464], [6.715, 7.153, 18.06], [2.9, 0.376, 21.626], [5.622, 0.376, 21.823], [9.402, 0.374, 23.213], [0.371, 0.375, 21.819], [1.485, 5.627, 22.109], [3.2, 7.298, 19.394], [5.296, 2.124, 23.639], [6.738, 9.125, 22.112], [8.105, 0.428, 19.498], [5.624, 7.374, 21.822], [9.4, 3.875, 23.216], [8.105, 9.128, 23.588], [8.095, 7.321, 19.495], [2.897, 3.876, 21.628], [0.047, 5.626, 23.637], [2.572, 6.042, 14.238], [4.408, 1.823, 15.464], [2.103, 3.862, 14.55], [2.737, 0.004, 15.468], [4.202, 7.338, 17.654], [9.414, 0.086, 17.787], [0.608, 2.029, 18.042], [5.839, 2.347, 18.519], [8.053, 2.113, 15.312], [5.842, 7.424, 15.679], [7.525, 9.454, 16.256], [6.373, 0.815, 15.402], [9.239, 8.021, 17.813], [5.36, 8.516, 14.447], [2.162, 0.607, 10.679], [10.404, 9.13, 15.951], [2.117, 2.627, 13.308], [1.028, 7.772, 16.14], [1.844, 1.836, 16.245], [6.345, 9.744, 13.553]]}, "structure_after_r2SCAN": {"cell_angstrom": [10.5, 10.5, 29.0], "elements": "O O O O O O O O O Si O O Si Si O Si Si Si O O O O O O O Si O O O O O Si O O O O O O O O O O Si Si Si O Si O O O Si O O O Si Si O O Si Si Si O Si O Si Si O O Si O Si Si O Hf O O O O O O O Hf Hf O O O Hf Hf O Hf O O O Hf Hf O Hf O O O Hf O O O O O O Hf O O O O Hf O O Hf O Hf Hf O O O O Hf O Hf O O O O O Hf O Hf Hf O Hf Hf O Hf O Hf O O Dy O O Dy O O Dy Al O O O Dy O Al O O Al Al O O", "tags": "10010001001010111010110111011000110111100011001000000010111011111011000022212112122111212112221111111212121121222111112212211211122222122122212211111111111111111111", "positions_angstrom": [[0.562, 2.499, 12.75], [7.977, 2.748, 6.988], [0.426, 9.484, 7.57], [4.741, 4.606, 15.239], [2.584, 2.646, 5.86], [4.185, 0.449, 6.321], [9.515, 9.741, 5.383], [1.304, 5.816, 9.73], [2.039, 4.202, 7.887], [7.746, 1.691, 8.183], [0.482, 9.908, 12.122], [6.371, 1.012, 7.726], [2.252, 1.76, 9.597], [0.568, 9.525, 5.944], [8.817, 2.913, 11.498], [5.445, 5.537, 9.635], [10.496, 6.008, 10.657], [9.56, 9.828, 8.358], [6.31, 9.416, 10.669], [1.297, 8.131, 5.446], [8.926, 6.11, 10.104], [3.638, 2.626, 9.961], [8.597, 4.931, 5.746], [7.646, 0.703, 12.0], [7.395, 2.125, 9.653], [10.444, 3.112, 11.423], [0.085, 3.268, 6.358], [8.536, 8.773, 12.091], [6.051, 7.045, 9.646], [8.351, 9.051, 7.602], [9.152, 0.88, 8.188], [5.559, 10.349, 6.979], [3.455, 3.407, 12.432], [0.157, 7.422, 11.418], [2.138, 6.81, 7.622], [0.86, 2.532, 10.121], [9.715, 9.407, 9.882], [5.901, 2.524, 11.659], [0.073, 4.717, 11.602], [9.245, 4.48, 8.33], [2.243, 1.184, 8.013], [7.773, 6.522, 7.697], [7.186, 9.655, 12.011], [3.6, 7.707, 11.939], [9.147, 3.828, 6.822], [1.614, 5.299, 5.563], [4.505, 3.28, 11.228], [8.038, 7.598, 5.361], [1.598, 0.23, 5.611], [6.657, 4.666, 8.957], [1.607, 3.85, 6.368], [4.051, 5.562, 8.88], [10.165, 6.702, 6.726], [6.602, 9.758, 5.84], [7.431, 2.112, 11.241], [1.216, 6.734, 6.287], [2.972, 9.11, 12.534], [4.855, 7.334, 12.928], [5.374, 8.543, 9.656], [2.69, 1.112, 6.443], [9.632, 8.805, 16.458], [2.663, 6.444, 12.08], [2.041, 10.343, 12.043], [3.974, 8.21, 10.411], [9.98, 8.871, 11.38], [8.066, 5.465, 8.878], [5.068, 4.802, 11.013], [2.511, 0.832, 13.254], [8.619, 6.443, 6.325], [5.19, 9.317, 8.211], [2.451, 5.576, 8.635], [8.099, 9.102, 5.99], [6.234, 3.38, 21.526], [4.764, 6.881, 22.913], [3.468, 1.634, 23.288], [5.352, 3.301, 17.493], [5.911, 8.631, 23.338], [7.785, 5.049, 19.769], [10.154, 5.256, 18.94], [8.764, 3.382, 21.336], [1.258, 5.666, 15.758], [7.35, 5.131, 21.816], [2.1, 1.634, 21.813], [2.674, 3.498, 17.602], [3.077, 7.703, 14.971], [2.471, 8.552, 19.806], [2.101, 8.633, 21.811], [1.251, 5.017, 17.687], [0.662, 1.631, 23.34], [3.73, -0.133, 19.294], [7.724, 4.578, 15.304], [3.469, 8.636, 23.286], [3.468, 5.137, 23.287], [4.764, -0.119, 22.916], [9.041, 3.466, 19.234], [2.422, 1.637, 19.657], [3.929, 3.452, 19.25], [5.282, 9.194, 15.743], [2.057, 7.07, 17.71], [7.093, 0.366, 17.581], [6.243, 8.202, 17.34], [3.514, 6.883, 21.328], [4.862, 8.768, 18.823], [5.909, 5.13, 23.338], [9.973, 1.599, 19.226], [8.718, 5.134, 23.292], [7.503, 1.744, 19.72], [3.888, 2.841, 15.909], [0.984, 3.383, 21.526], [7.549, 8.637, 19.345], [0.985, 6.883, 21.525], [0.662, 8.632, 23.338], [10.015, 6.882, 22.918], [10.506, 3.41, 17.238], [2.341, -0.417, 17.834], [6.234, 5.249, 16.424], [10.062, 8.76, 19.759], [0.986, 8.684, 18.462], [4.763, 3.38, 22.916], [8.764, -0.118, 21.334], [7.891, 3.073, 17.584], [8.72, 1.634, 23.293], [8.766, 6.881, 21.334], [8.969, 3.27, 15.878], [2.351, 5.16, 19.521], [7.351, 1.633, 21.818], [4.858, 5.133, 19.564], [4.915, 1.486, 19.071], [7.408, 6.554, 17.692], [3.514, -0.117, 21.33], [6.236, -0.117, 21.526], [10.017, -0.119, 22.917], [0.985, -0.118, 21.522], [2.099, 5.134, 21.812], [3.802, 6.783, 19.144], [5.911, 1.631, 23.343], [7.352, 8.632, 21.816], [8.677, -0.03, 19.151], [6.238, 6.881, 21.525], [10.014, 3.382, 22.92], [8.72, 8.635, 23.291], [8.722, 6.831, 19.174], [3.511, 3.383, 21.332], [0.661, 5.133, 23.341], [3.174, 5.552, 13.975], [4.964, 1.332, 15.167], [2.422, 3.554, 14.692], [3.318, -0.358, 15.065], [4.859, 6.665, 17.449], [10.019, -0.406, 17.491], [1.215, 1.548, 17.787], [6.471, 1.942, 18.22], [8.62, 1.618, 15.085], [6.343, 6.942, 15.393], [8.129, 8.947, 15.979], [6.936, 0.313, 15.262], [9.882, 7.534, 17.495], [5.624, 8.058, 14.314], [2.362, 0.44, 10.575], [11.046, 8.676, 15.643], [2.174, 2.559, 13.31], [1.69, 7.336, 15.882], [2.471, 1.334, 16.016], [6.441, 9.42, 13.438]]}, "notes_on_the_results": {"known_limit": "Where our DFT code holds a lanthanide's 4f shell in the core, it uses pslibrary's PAW files with an added f projector. That projector was set by agreement with VASP, so a repeat in VASP isn't wholly independent. "}, "run_times": ["melt and quench of 2 cells with the learned potential PET-MAD, 64 runs (164 atoms): 2,225 to 6,183 s each on 4 vCPUs (AMD EPYC, Intel Xeon).", "r²SCAN relaxation in our DFT code, 128 runs (164 atoms): 113 to 864 s each on 16 vCPUs (AMD EPYC, Intel Xeon).", "HSE06 single point in our DFT code, 4 runs (164 atoms): 510 to 821 s each on 16 vCPUs (AMD EPYC, Intel Xeon)."]}